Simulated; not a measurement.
{"material": "amorphous SiO₂/largely crystalline HfO₂ with an oxide layer of 50% Al and 50% Lu", "family": "dipole layers between amorphous silica and largely crystalline hafnia", "design": {"dopant": "Al", "codopant": "Lu", "share": 50}, "added_cations_1e14_per_cm2": {"Al": 3.63, "Lu": 3.63}, "method": "Learned potentials made this structure. NEP89 quenched the two films, and PET-MAD relaxed them, and then, with every mass set to 25 u, melted the middle of the stack at 5000 K, held it at 3200 K for 4.5 ps, cooled it to 1400 K in 9 ps and then to 100 K, and relaxed it. r²SCAN at 500 eV (PAW, Γ point, dipole correction) then relaxed it for up to 12 steps, towards 0.12 eV/Å. Atoms tagged 0 stayed where the potentials put them, and those tagged 2 moved as one body. The undoped stacks' and crystalline oxides' values were calculated beforehand in the DFT code, with the same PAW files. A threshold shift is the vacuum step of a blank, which is the same stack with a layer of HfO₂, less this stack's.", "check_against_measurements": "This method missed its check: for six elements, differences between mean shifts were 0.32 V off, where 0.25 was allowed and predicting no change gives 0.44. That supports a large change's direction, and not its size. The other quantities are unchecked. Measured with Al alone, in other stacks: +40 mV for each 10¹⁴/cm² (Suarez-Segovia et al., IEEE Electron Device Letters), and +0.12 V for 0.56 nm of its oxide (Zheng et al., IEEE Transactions on Electron Devices, 2022). No measured shift was compared for Lu.", "limits": "There is no silicon channel, gate metal or fixed charge, and the layer was put at the interface by hand. The potentials have no explicit long-range electrostatics. PET-MAD's energies favour large dipoles more than r²SCAN's do, so it probably exaggerates differences between layers. The slab's free faces can set its gap. The melt's height is fixed by an assumed volume for each oxide, which the added thickness mostly repeats.", "note": "This is one small glass. Its step scatters from glass to glass by 0.6 to 1.2 V, depending on the layer, so only the mean of many is a prediction. A state's shares are as the DFT code divides it among the atoms, and another division would give other shares.", "zero_of_the_shifts": "The blank only adds HfO₂ to HfO₂, which should shift nothing, yet its vacuum step lies 0.26 ± 0.05 V from that of the stack with no layer, for an unknown cause. So the zero of these shifts is unsure by about that much, and those from the blank were mostly more negative than the measured ones. This layer's mean shift is negative from the blank and positive from the stack with no layer, so the calculation doesn't show which way it moves a threshold.", "threshold_shift_of_all_cells_V": {"mean": -0.135, "standard_error": 0.084, "cells": 128, "mean_from_the_stack_with_no_layer": 0.13}, "r2SCAN": {"vacuum_step_hafnia_less_silica_eV": -1.655, "slab_gap_eV": 4.042, "highest_filled_state_shares": {"O": 0.94, "Si": 0.02, "Hf": 0.02, "Lu": 0.01, "Al": 0.01}, "lowest_empty_state_shares": {"O": 0.41, "Si": 0.0, "Hf": 0.58, "Lu": 0.0, "Al": 0.0}, "threshold_shift_V": 0.24, "largest_force_left_eV_per_angstrom": 0.117, "dopants": {"Al": {"effective_coordination_number": 3.94, "oxygen_bond_angstrom": 1.762, "share_of_its_oxygens_on_Si": 0.62, "share_of_its_oxygens_on_Hf": 0.31}, "Lu": {"effective_coordination_number": 5.21, "oxygen_bond_angstrom": 2.209, "share_of_its_oxygens_on_Si": 0.47, "share_of_its_oxygens_on_Hf": 0.41}}, "Si_O_Si_bridges": 40, "oxygens_on_one_Si": 16, "O_O_bonds": 0}, "structure_from_the_learned_potentials": {"cell_angstrom": [10.5, 10.5, 29.0], "elements": "O O O O O Si Si O Si Si Si O Si Si O O O Si O Si Si O O Si Si Si O O O O O Si O O O O O O O O Si O O O Si O O O O O O O O Si O O O Si Si O Si Si Si O Si O Si O O O O O Hf O O O Hf O Hf O O O O O O O Hf O O O Hf Hf O O O O Hf O O O O O O Hf Hf O Hf O Hf O O Hf O O Hf Hf O O Hf O Hf O Hf O Hf O Hf O O Hf O Hf O O Hf O O O O O O O Hf Hf O Lu Lu O O Al O O Lu O O Al O O O Al O O Al Lu", "tags": "10101100000011110010110100110001001100111010000101011100101101001011011021122222121211221221222121211111111222211122211221121112221212122121121111111111111111111111", "positions_angstrom": [[8.49, 9.212, 12.153], [6.463, 9.793, 5.422], [8.283, 6.086, 12.442], [7.145, 3.904, 5.803], [2.661, 7.178, 12.403], [9.323, 0.753, 9.156], [5.062, 9.721, 6.26], [4.737, 3.018, 6.346], [2.286, 0.317, 6.339], [1.471, 7.931, 7.608], [6.609, 5.971, 8.695], [3.157, 4.156, 8.076], [0.755, 5.014, 14.472], [7.812, 4.984, 11.358], [1.392, 8.157, 9.175], [0.278, 7.504, 11.208], [5.326, 6.929, 8.32], [5.747, 4.28, 6.537], [1.898, 3.972, 14.08], [3.699, 2.698, 7.535], [0.586, 8.906, 10.323], [0.575, 5.851, 13.005], [3.79, 0.089, 5.703], [1.442, 6.373, 11.698], [8.681, 3.822, 6.37], [6.807, 9.943, 8.689], [9.895, 9.858, 9.813], [3.354, 7.695, 14.957], [4.597, 8.189, 6.15], [6.177, 4.528, 8.088], [0.676, 4.201, 8.714], [4.011, 2.138, 10.31], [8.748, 3.639, 7.99], [8.982, 10.395, 5.483], [1.286, 4.073, 18.18], [6.821, 5.718, 10.28], [1.889, 9.407, 7.051], [8.011, 6.479, 7.974], [9.839, 2.104, 9.888], [7.707, 0.782, 9.039], [2.141, 4.23, 9.394], [4.516, 2.015, 8.754], [0.314, 1.71, 15.16], [9.978, 0.842, 7.699], [9.97, 1.032, 6.083], [5.452, 10.163, 7.799], [8.366, 7.775, 5.66], [2.563, 2.939, 10.266], [2.732, 6.909, 7.356], [1.565, 9.72, 11.255], [0.962, 0.732, 5.475], [3.701, 0.672, 10.98], [5.057, 2.909, 11.198], [2.601, 0.168, 12.04], [9.45, 2.54, 5.724], [2.49, 1.681, 7.213], [6.011, 8.975, 12.753], [7.912, 9.303, 6.001], [7.036, 9.758, 11.716], [6.608, 9.278, 10.153], [9.066, 6.73, 6.714], [2.479, 8.234, 13.628], [4.341, 6.862, 7.011], [4.889, 5.607, 6.106], [4.52, 1.343, 15.157], [9.337, 5.275, 6.033], [9.73, 3.614, 9.274], [6.966, 0.85, 11.847], [0.046, 7.358, 7.045], [2.018, 5.468, 10.5], [9.112, 4.494, 10.486], [7.828, 9.237, 7.634], [9.555, 9.5, 22.038], [9.393, 5.958, 19.88], [9.586, 7.666, 18.052], [0.168, 0.75, 21.759], [6.887, 7.75, 23.129], [5.735, 2.5, 23.568], [4.296, 2.498, 22.049], [2.927, 9.492, 23.511], [4.406, 7.911, 17.756], [0.483, 6.001, 23.574], [9.984, 0.822, 18.222], [5.736, 6.004, 23.568], [4.706, 10.225, 15.638], [8.938, 2.631, 19.962], [6.888, 4.251, 23.134], [2.926, 5.995, 23.522], [1.662, 9.357, 19.77], [0.169, 4.248, 21.762], [9.553, 2.5, 22.041], [8.058, 7.732, 19.453], [2.89, 0.749, 21.564], [5.416, 4.248, 21.753], [2.927, 2.491, 23.527], [3.494, 2.53, 19.753], [9.554, 6.0, 22.037], [4.952, 2.364, 16.31], [0.484, 2.498, 23.578], [1.634, 6.063, 19.738], [7.146, 9.561, 18.798], [10.034, 9.457, 16.316], [3.639, 5.441, 17.428], [0.296, 9.489, 18.308], [2.852, 4.39, 19.29], [3.257, 9.619, 13.191], [8.491, 8.171, 16.321], [5.417, 7.746, 21.743], [4.298, 5.996, 22.048], [2.893, 7.736, 21.563], [8.174, 2.504, 23.506], [5.538, 9.594, 17.535], [0.988, 8.645, 14.054], [4.204, 6.028, 19.856], [1.636, 7.746, 23.148], [1.634, 4.245, 23.154], [8.143, 4.25, 21.549], [8.919, 6.962, 14.925], [0.297, 5.82, 18.237], [8.143, 0.754, 21.549], [6.884, 0.751, 23.132], [1.974, 0.038, 17.574], [3.078, 0.542, 19.291], [8.175, 9.501, 23.499], [5.498, 6.085, 18.213], [9.376, 9.445, 19.918], [5.461, 8.46, 14.508], [2.891, 4.238, 21.57], [0.485, 9.498, 23.576], [4.3, 9.497, 22.04], [9.201, 4.555, 17.776], [1.636, 0.746, 23.15], [2.895, 1.41, 15.06], [0.171, 7.751, 21.754], [8.036, 4.385, 19.408], [5.736, 9.5, 23.562], [8.175, 6.004, 23.501], [7.505, 3.462, 15.657], [8.146, 7.748, 21.547], [6.83, 6.103, 19.801], [6.307, 4.203, 18.161], [5.414, 0.75, 21.747], [8.358, 0.805, 19.289], [2.887, 7.773, 19.44], [1.262, 5.916, 15.751], [7.681, 5.169, 14.372], [9.411, 2.812, 16.417], [4.172, 9.38, 19.937], [6.874, 9.221, 15.839], [6.163, 2.289, 12.38], [1.74, 1.305, 12.728], [6.117, 6.662, 14.816], [1.315, 10.407, 15.52], [7.091, 7.234, 17.605], [5.272, 1.738, 13.799], [6.432, 2.901, 16.918], [7.562, 1.808, 17.73], [9.825, 4.374, 14.848], [7.207, 3.846, 12.414], [1.679, 2.294, 14.143], [1.715, 7.558, 17.666], [4.724, 0.654, 18.251], [2.734, 6.683, 16.423], [9.534, 7.733, 13.03]]}, "structure_after_r2SCAN": {"cell_angstrom": [10.5, 10.5, 29.0], "elements": "O O O O O Si Si O Si Si Si O Si Si O O O Si O Si Si O O Si Si Si O O O O O Si O O O O O O O O Si O O O Si O O O O O O O O Si O O O Si Si O Si Si Si O Si O Si O O O O O Hf O O O Hf O Hf O O O O O O O Hf O O O Hf Hf O O O O Hf O O O O O O Hf Hf O Hf O Hf O O Hf O O Hf Hf O O Hf O Hf O Hf O Hf O Hf O O Hf O Hf O O Hf O O O O O O O Hf Hf O Lu Lu O O Al O O Lu O O Al O O O Al O O Al Lu", "tags": "10101100000011110010110100110001001100111010000101011100101101001011011021122222121211221221222121211111111222211122211221121112221212122121121111111111111111111111", "positions_angstrom": [[8.459, 9.336, 12.179], [6.463, 9.793, 5.422], [8.32, 6.202, 12.385], [7.145, 3.904, 5.803], [2.688, 7.32, 12.291], [9.296, 0.788, 9.143], [5.062, 9.721, 6.26], [4.737, 3.018, 6.346], [2.286, 0.317, 6.339], [1.471, 7.931, 7.608], [6.609, 5.971, 8.695], [3.157, 4.156, 8.076], [0.771, 5.188, 14.391], [7.853, 5.065, 11.337], [1.424, 8.205, 9.163], [0.291, 7.619, 11.153], [5.326, 6.929, 8.32], [5.747, 4.28, 6.537], [1.927, 4.163, 13.997], [3.699, 2.698, 7.535], [0.606, 9.002, 10.265], [0.598, 5.991, 12.921], [3.79, 0.089, 5.703], [1.464, 6.493, 11.614], [8.681, 3.822, 6.37], [6.807, 9.943, 8.689], [9.86, 9.892, 9.803], [3.364, 7.859, 14.843], [4.597, 8.189, 6.15], [6.177, 4.528, 8.088], [0.676, 4.201, 8.714], [4.053, 2.239, 10.305], [8.748, 3.639, 7.99], [8.982, 10.395, 5.483], [1.284, 4.362, 18.05], [6.826, 5.758, 10.276], [1.889, 9.407, 7.051], [8.011, 6.479, 7.974], [9.822, 2.128, 9.89], [7.686, 0.807, 9.002], [2.144, 4.272, 9.381], [4.516, 2.015, 8.754], [0.326, 1.912, 15.046], [9.978, 0.842, 7.699], [9.97, 1.032, 6.083], [5.452, 10.163, 7.799], [8.366, 7.775, 5.66], [2.594, 3.02, 10.291], [2.732, 6.909, 7.356], [1.603, 9.857, 11.134], [0.962, 0.732, 5.475], [3.76, 0.798, 11.017], [5.12, 3.051, 11.128], [2.577, 0.311, 11.98], [9.45, 2.54, 5.724], [2.49, 1.681, 7.213], [5.953, 9.135, 12.711], [7.912, 9.303, 6.001], [7.021, 9.871, 11.693], [6.618, 9.306, 10.16], [9.066, 6.73, 6.714], [2.483, 8.364, 13.518], [4.341, 6.862, 7.011], [4.889, 5.607, 6.106], [4.516, 1.574, 15.056], [9.337, 5.275, 6.033], [9.729, 3.633, 9.27], [6.978, 0.963, 11.761], [0.046, 7.358, 7.045], [2.018, 5.553, 10.439], [9.142, 4.553, 10.467], [7.828, 9.237, 7.634], [9.556, 9.835, 21.867], [9.395, 6.269, 19.709], [9.602, 7.988, 17.898], [0.169, 1.085, 21.588], [6.888, 8.084, 22.958], [5.736, 2.835, 23.398], [4.297, 2.833, 21.878], [2.928, 9.826, 23.34], [4.421, 8.208, 17.614], [0.484, 6.335, 23.404], [9.938, 1.152, 18.008], [5.737, 6.338, 23.398], [4.656, 10.467, 15.577], [8.964, 2.952, 19.796], [6.888, 4.586, 22.964], [2.927, 6.33, 23.352], [1.655, 9.679, 19.586], [0.17, 4.583, 21.591], [9.553, 2.835, 21.87], [8.071, 8.046, 19.299], [2.891, 1.083, 21.393], [5.417, 4.583, 21.582], [2.928, 2.825, 23.356], [3.5, 2.858, 19.606], [9.555, 6.335, 21.866], [4.925, 2.659, 16.157], [0.484, 2.832, 23.407], [1.631, 6.39, 19.568], [7.125, 9.875, 18.737], [10.05, 9.73, 16.128], [3.653, 5.714, 17.288], [0.285, 9.826, 18.12], [2.858, 4.714, 19.126], [3.211, 9.788, 13.154], [8.491, 8.462, 16.176], [5.418, 8.081, 21.572], [4.299, 6.331, 21.877], [2.894, 8.071, 21.392], [8.175, 2.839, 23.336], [5.528, 9.911, 17.473], [0.982, 8.739, 13.922], [4.207, 6.358, 19.696], [1.636, 8.08, 22.977], [1.635, 4.58, 22.983], [8.144, 4.585, 21.379], [8.926, 7.159, 14.871], [0.298, 6.115, 18.069], [8.144, 1.089, 21.378], [6.885, 1.086, 22.961], [1.96, 0.35, 17.39], [3.058, 0.883, 19.116], [8.175, 9.836, 23.328], [5.518, 6.404, 18.055], [9.399, 9.779, 19.749], [5.443, 8.691, 14.489], [2.892, 4.573, 21.399], [0.485, 9.833, 23.405], [4.301, 9.831, 21.87], [9.203, 4.839, 17.617], [1.637, 1.081, 22.979], [2.907, 1.652, 14.903], [0.172, 8.086, 21.583], [8.042, 4.698, 19.237], [5.737, 9.835, 23.391], [8.176, 6.339, 23.33], [7.53, 3.627, 15.551], [8.146, 8.083, 21.376], [6.833, 6.415, 19.646], [6.319, 4.52, 17.981], [5.415, 1.085, 21.576], [8.353, 1.115, 19.163], [2.881, 8.093, 19.266], [1.256, 6.119, 15.652], [7.688, 5.361, 14.333], [9.439, 2.989, 16.332], [4.174, 9.709, 19.747], [6.865, 9.525, 15.752], [6.217, 2.419, 12.316], [1.668, 1.42, 12.656], [6.146, 6.909, 14.835], [1.362, 10.6, 15.314], [7.109, 7.57, 17.486], [5.326, 1.873, 13.717], [6.404, 3.164, 16.798], [7.46, 2.062, 17.672], [9.842, 4.559, 14.763], [7.251, 3.954, 12.402], [1.656, 2.494, 14.015], [1.727, 7.845, 17.484], [4.699, 1.003, 18.102], [2.723, 6.907, 16.29], [9.565, 7.858, 12.97]]}, "run_times": ["melt and quench of 2 cells with the learned potential PET-MAD, 64 runs (164 atoms): 1,995 to 9,779 s each on 4 vCPUs (AMD EPYC, Intel Xeon).", "r²SCAN relaxation, 128 runs (164 atoms): 112 to 1,323 s each on 16 vCPUs (AMD EPYC, Intel Xeon).", "HSE06 single point, 4 runs (164 atoms): 465 to 847 s each on 16 vCPUs (AMD EPYC, Intel Xeon)."]}